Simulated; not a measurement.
{"formula": "YHf3N4", "space_group": "P6_3/mmc", "property": "shifts of the vibrations at Γ with pressure", "method": {"name": "harmonic modes at Γ, from force constants by perturbation theory in r²SCAN, in cells with 2% less and more volume, with the shape and atoms relaxed", "program": "The DFT code, with our own scripts for the modes and their slopes", "known_error": "In our only test on a metal, Sb, the slope was nearly twice the measured one, while in 14 insulators without moments, half of 62 measured slopes, all under 10 cm⁻¹ per GPa, were met within 0.4."}, "notes": ["A Grüneisen parameter is −d ln ν/d ln V, and a slope is that times the frequency over the bulk modulus, both at zero pressure and 0 K.", "In our tests, two codes' Grüneisen parameters differed by up to 0.15 for lines above 170 cm⁻¹, and mostly by up to 0.4 for those from 90 to 150, and none under 90 was compared. For a line near 90 cm⁻¹ that pressure softens fast, they were −5.9 and −4.4.", "In our tests on 20 non-magnetic metals in r²SCAN, 1.5 times the k-points along each axis changed the highest line's Grüneisen parameter by 3% or less in 18, and by 10 and 14% in the other two.", "The k-points can move a metal's low modes far: in our tests a denser mesh raised one by half in one metal, and made a large imaginary one real in another.", "The values leave out spin–orbit coupling."], "caution": "Some of these results are doubtful; see the notes after them.", "values": {"highest_mode_slope_cm-1_per_GPa": 3.6, "highest_mode_gruneisen_parameter": 1.62, "least_gruneisen_parameter_of_modes_from_50_cm-1": 1.39, "modes": [{"frequency_cm-1": 51, "symmetry": "E2u", "allowed_in": "neither Raman nor infrared", "gruneisen_parameter": 1.9, "slope_cm-1_per_GPa": 0.4, "kinetic_energy_and_motion": "Hf 94%"}, {"frequency_cm-1": 62, "symmetry": "E2g", "allowed_in": "Raman", "gruneisen_parameter": 2.2, "slope_cm-1_per_GPa": 0.6, "kinetic_energy_and_motion": "Hf 73%, Y 21%"}, {"frequency_cm-1": 84, "symmetry": "B2u", "allowed_in": "neither Raman nor infrared", "gruneisen_parameter": 1.6, "slope_cm-1_per_GPa": 0.6, "kinetic_energy_and_motion": "Hf 94%"}, {"frequency_cm-1": 86, "symmetry": "E1g", "allowed_in": "Raman", "gruneisen_parameter": 2.4, "slope_cm-1_per_GPa": 0.8, "kinetic_energy_and_motion": "Hf 97%"}, {"frequency_cm-1": 97, "symmetry": "B1g", "allowed_in": "neither Raman nor infrared", "gruneisen_parameter": 1.5, "slope_cm-1_per_GPa": 0.6, "kinetic_energy_and_motion": "Hf 70%, Y 25%"}, {"frequency_cm-1": 100, "symmetry": "E1u", "allowed_in": "infrared", "gruneisen_parameter": 2.5, "slope_cm-1_per_GPa": 1.1, "kinetic_energy_and_motion": "Hf 90%"}, {"frequency_cm-1": 107, "symmetry": "E2u", "allowed_in": "neither Raman nor infrared", "gruneisen_parameter": 2.6, "slope_cm-1_per_GPa": 1.2, "kinetic_energy_and_motion": "Hf 99%"}, {"frequency_cm-1": 145, "symmetry": "E2g", "allowed_in": "Raman", "gruneisen_parameter": 2.1, "slope_cm-1_per_GPa": 1.2, "kinetic_energy_and_motion": "Y 74%, Hf 24%"}, {"frequency_cm-1": 146, "symmetry": "E1u", "allowed_in": "infrared", "gruneisen_parameter": 2.0, "slope_cm-1_per_GPa": 1.2, "kinetic_energy_and_motion": "Y 74%, Hf 25%"}, {"frequency_cm-1": 148, "symmetry": "A1g", "allowed_in": "Raman", "gruneisen_parameter": 1.6, "slope_cm-1_per_GPa": 1.0, "kinetic_energy_and_motion": "Hf 98%"}, {"frequency_cm-1": 153, "symmetry": "A2u", "allowed_in": "infrared", "gruneisen_parameter": 1.8, "slope_cm-1_per_GPa": 1.2, "kinetic_energy_and_motion": "Hf 92%"}, {"frequency_cm-1": 164, "symmetry": "B2u", "allowed_in": "neither Raman nor infrared", "gruneisen_parameter": 1.7, "slope_cm-1_per_GPa": 1.1, "kinetic_energy_and_motion": "Hf 100%"}, {"frequency_cm-1": 204, "symmetry": "B1g", "allowed_in": "neither Raman nor infrared", "gruneisen_parameter": 2.13, "slope_cm-1_per_GPa": 1.8, "kinetic_energy_and_motion": "Y 71%, Hf 28%"}, {"frequency_cm-1": 206, "symmetry": "A2u", "allowed_in": "infrared", "gruneisen_parameter": 2.14, "slope_cm-1_per_GPa": 1.8, "kinetic_energy_and_motion": "Y 77%, Hf 23%"}, {"frequency_cm-1": 447, "symmetry": "B1g", "allowed_in": "neither Raman nor infrared", "gruneisen_parameter": 2.16, "slope_cm-1_per_GPa": 4.0, "kinetic_energy_and_motion": "N 94%; stretches Hf–N"}, {"frequency_cm-1": 460, "symmetry": "A2u", "allowed_in": "infrared", "gruneisen_parameter": 1.99, "slope_cm-1_per_GPa": 3.8, "kinetic_energy_and_motion": "N 92%; stretches Hf–N"}, {"frequency_cm-1": 460, "symmetry": "E1u", "allowed_in": "infrared", "gruneisen_parameter": 2.05, "slope_cm-1_per_GPa": 3.9, "kinetic_energy_and_motion": "N 91%; stretches Hf–N"}, {"frequency_cm-1": 462, "symmetry": "E2u", "allowed_in": "neither Raman nor infrared", "gruneisen_parameter": 1.93, "slope_cm-1_per_GPa": 3.7, "kinetic_energy_and_motion": "N 94%; stretches Hf–N"}, {"frequency_cm-1": 470, "symmetry": "A1g", "allowed_in": "Raman", "gruneisen_parameter": 2.22, "slope_cm-1_per_GPa": 4.3, "kinetic_energy_and_motion": "N 98%; stretches Hf–N"}, {"frequency_cm-1": 471, "symmetry": "E2g", "allowed_in": "Raman", "gruneisen_parameter": 1.9, "slope_cm-1_per_GPa": 3.7, "kinetic_energy_and_motion": "N 93%; stretches Hf–N"}, {"frequency_cm-1": 472, "symmetry": "E1g", "allowed_in": "Raman", "gruneisen_parameter": 1.71, "slope_cm-1_per_GPa": 3.3, "kinetic_energy_and_motion": "N 97%; stretches Hf–N"}, {"frequency_cm-1": 479, "symmetry": "B2u", "allowed_in": "neither Raman nor infrared", "gruneisen_parameter": 2.08, "slope_cm-1_per_GPa": 4.1, "kinetic_energy_and_motion": "N 95%; stretches Hf–N"}, {"frequency_cm-1": 493, "symmetry": "E1u", "allowed_in": "infrared", "gruneisen_parameter": 1.79, "slope_cm-1_per_GPa": 3.7, "kinetic_energy_and_motion": "N 97%; stretches Hf–N"}, {"frequency_cm-1": 496, "symmetry": "E2u", "allowed_in": "neither Raman nor infrared", "gruneisen_parameter": 1.69, "slope_cm-1_per_GPa": 3.5, "kinetic_energy_and_motion": "N 99%; stretches Hf–N"}, {"frequency_cm-1": 507, "symmetry": "E1g", "allowed_in": "Raman", "gruneisen_parameter": 1.74, "slope_cm-1_per_GPa": 3.6, "kinetic_energy_and_motion": "N 100%; stretches Hf–N"}, {"frequency_cm-1": 507, "symmetry": "E2g", "allowed_in": "Raman", "gruneisen_parameter": 1.79, "slope_cm-1_per_GPa": 3.8, "kinetic_energy_and_motion": "N 100%; stretches Hf–N"}, {"frequency_cm-1": 517, "symmetry": "A2u", "allowed_in": "infrared", "gruneisen_parameter": 1.56, "slope_cm-1_per_GPa": 3.3, "kinetic_energy_and_motion": "N 99%; stretches Hf–N"}, {"frequency_cm-1": 521, "symmetry": "B2u", "allowed_in": "neither Raman nor infrared", "gruneisen_parameter": 1.7, "slope_cm-1_per_GPa": 3.7, "kinetic_energy_and_motion": "N 99%; stretches Hf–N"}, {"frequency_cm-1": 525, "symmetry": "B1g", "allowed_in": "neither Raman nor infrared", "gruneisen_parameter": 1.39, "slope_cm-1_per_GPa": 3.0, "kinetic_energy_and_motion": "N 100%; stretches Hf–N"}, {"frequency_cm-1": 533, "symmetry": "A1g", "allowed_in": "Raman", "gruneisen_parameter": 1.62, "slope_cm-1_per_GPa": 3.6, "kinetic_energy_and_motion": "N 100%; stretches Hf–N"}], "bulk_modulus_GPa": 242, "percent_change_of_axes_for_1_percent_of_volume": {"a": 0.33, "c": 0.33}}, "structure": {"cell": {"a": 3.242, "c": 21.489}, "sites": [["Y", "2c", "1/3", "2/3", 0.25], ["Hf", "2a", 0, 0, 0], ["Hf", "4f", "1/3", "2/3", 0.6217], ["N", "4e", 0, 0, 0.1772], ["N", "4f", "1/3", "2/3", 0.0603]], "relaxed_in": "r²SCAN", "starting_structure": "a calculated one from the Alexandria database"}, "ground_state": {"method": "r²SCAN", "program": "dft", "energy_above_hull_meV_per_atom": 39, "magnetic_order": "none"}, "notes_on_the_results": {"notes": ["If it's really a metal, free electrons largely hide the infrared lines.", "A separate calculation of its harmonic spectrum, by frozen waves, found no imaginary mode at its own wavevectors."]}, "run_times": {"this_property": ["r²SCAN relaxation in a fixed cell, 5 runs (16 atoms, 675 k-points): from 15 s (1 step) to 57 s (4 steps) on 16 vCPUs (Intel Xeon), summing to 2.5 min.", "r²SCAN DFPT Γ-point phonons with their ground state, 3 runs (16 atoms, 675 k-points): 38 to 42 min each on 16 vCPUs (Intel Xeon), summing to 2.0 h.", "Together these used 32 vCPU-hours."]}}